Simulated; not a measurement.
{"formula": "NbNiPd6", "space_group": "Fmmm", "property": "altermagnetism and spin splitting", "method": {"name": "r²SCAN", "program": "dft", "known_error": "Its classing of a given order agreed with a second analysis for all 137 antiferromagnets in our tests, so it is as sure as the calculated order and structure."}, "caution": "The crystal's structure or ground state is in some doubt; see the notes after the results.", "structure": {"cell": {"a": 5.522, "b": 7.622, "c": 11.11}, "sites": [["Nb", "4a", 0, 0, 0], ["Ni", "4b", 0, 0, 0.5], ["Pd", "8i", 0, 0, 0.2506], ["Pd", "16j", 0.25, 0.25, 0.1212]], "relaxed_in": "r²SCAN", "starting_structure": "a calculated one from the Alexandria database"}, "values": {"is_altermagnet": false, "largest_spin_moment_within_a_sphere_μB": 0.36}, "ground_state": {"method": "r²SCAN", "program": "dft", "energy_above_hull_meV_per_atom": 70, "magnetic_order": "antiferromagnetic", "kind_of_order_is_decided_in_this_method": false}, "notes_on_the_results": {"notes": ["In the calculated order, spins are parallel out to 5.52 Å, and opposed in all of the Ni–Ni pairs at 6.20 Å and in all at 6.74 Å. The real crystal's pattern can be another.", "It isn't an altermagnet, since a translation takes one spin's atoms to the other's, which makes the two spins' bands the same at every k-point. None of the orders that were searched is one.", "The remaining notes are on the crystal's structure and ground state.", "The magnetic order is undecided, since the lowest states are too close to rank with confidence. Only some starts reach its moments, and DFT often gives such a metal moments that the real one lacks, so this one's may not be real."]}}